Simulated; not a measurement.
{"material": "amorphous Hf₅₅Si₃₄Al₁₁ oxide", "nominal_atomic_percent": {"Al": 3.74, "Hf": 18.68, "O": 66.04, "Si": 11.54}, "how_its_cells_were_made": "The learned potential PET-MAD-S 1.6 cooled 6 melts of about 102 atoms (starting temperature 3900 to 4500 K) at 86 to 98 K/ps, with its pressure corrected to DFT's, to 45% of their starting temperature, and then to 300 K in a few ps. VASP, in r²SCAN+rVV10 without spin, then relaxed each glass's atoms and volume at 0 K. Springs kept the hot anions from pairing. So fast a quench leaves more disorder than a real glass has, and the composition may really crystallise or unmix.", "cell": "Number 5 of 6. One cell's values scatter about the glass's.", "atoms_in_the_cell": {"Al": 4, "Hf": 19, "O": 68, "Si": 12}, "structure": {"method": "A learned potential's quench, last relaxed in r²SCAN+rVV10 by our DFT code.", "cubic_cell_side_angstrom": 10.922, "positions_angstrom": {"Al": [[10.81, 8.5, 9.71], [4.48, 2.86, 10.02], [10.37, 0.09, 8.76], [3.75, 9.14, 2.31]], "Hf": [[3.5, 8.52, 5.53], [1.62, 3.95, 1.41], [10.28, 5.48, 9.94], [6.0, 10.79, 3.79], [7.64, 1.86, 8.59], [7.66, 4.73, 2.14], [4.16, 5.99, 3.16], [6.04, 9.76, 7.47], [0.06, 8.57, 6.32], [2.97, 8.83, 9.41], [8.76, 0.5, 5.63], [5.25, 6.02, 6.65], [10.76, 5.09, 4.72], [7.03, 4.91, 9.85], [0.6, 10.34, 1.01], [5.67, 3.24, 4.36], [1.61, 3.34, 7.68], [10.11, 6.8, 1.85], [2.21, 2.71, 4.4]], "O": [[0.75, 6.38, 6.16], [8.89, 1.8, 10.21], [7.81, 0.84, 3.67], [3.05, 6.8, 9.5], [6.11, 3.06, 9.4], [7.61, 8.72, 8.06], [2.64, 0.75, 4.6], [2.84, 7.64, 2.96], [9.09, 0.58, 7.7], [4.5, 10.81, 2.19], [9.95, 7.43, 10.82], [2.56, 5.16, 7.58], [0.94, 3.9, 3.27], [4.02, 10.36, 6.53], [0.94, 3.61, 5.78], [7.94, 6.9, 2.07], [2.26, 8.02, 7.36], [10.85, 8.68, 2.26], [7.1, 6.49, 6.68], [7.12, 9.32, 3.05], [8.46, 6.34, 8.91], [1.78, 0.74, 0.1], [1.41, 8.87, 10.58], [5.48, 1.99, 2.77], [0.76, 1.32, 8.59], [7.8, 2.28, 6.43], [5.32, 7.53, 2.36], [2.94, 2.41, 9.15], [3.03, 2.21, 6.52], [10.07, 10.03, 5.43], [0.48, 6.88, 8.76], [6.26, 0.52, 8.42], [0.48, 6.81, 3.56], [5.94, 5.05, 3.31], [3.95, 6.53, 5.14], [4.52, 9.34, 4.09], [2.02, 9.75, 2.42], [5.14, 1.38, 5.22], [10.26, 0.85, 1.53], [8.71, 4.93, 0.17], [8.76, 2.75, 1.82], [6.29, 4.24, 6.09], [5.22, 5.42, 8.56], [9.53, 5.2, 3.04], [8.04, 3.95, 8.19], [0.49, 5.57, 0.8], [0.08, 3.08, 0.32], [3.78, 3.96, 4.37], [9.41, 7.5, 6.59], [5.1, 8.94, 9.27], [7.66, 3.38, 3.8], [3.08, 5.16, 1.85], [0.05, 9.44, 8.11], [4.48, 1.67, 0.3], [9.12, 4.63, 5.8], [6.36, 4.4, 0.7], [10.21, 10.16, 10.3], [2.83, 2.27, 2.3], [6.74, 8.71, 0.55], [9.85, 1.93, 4.44], [0.18, 4.22, 8.64], [4.98, 8.01, 6.86], [5.44, 6.64, 10.6], [3.74, 4.4, 10.43], [1.53, 8.8, 4.83], [6.94, 10.38, 5.7], [2.89, 10.7, 8.84], [3.97, 8.76, 0.48]], "Si": [[6.83, 8.1, 2.08], [8.18, 7.28, 7.59], [8.68, 2.17, 3.37], [4.21, 5.79, 9.83], [3.7, 0.88, 5.84], [7.9, 3.92, 6.54], [5.39, 8.3, 10.72], [2.13, 1.02, 9.48], [1.59, 6.48, 7.58], [1.32, 8.33, 3.23], [9.77, 2.1, 0.63], [4.22, 1.47, 1.84]]}}, "density": {"method": "The volume that VASP's r²SCAN+rVV10 gave after the learned potential's quench.", "known_error": "It was 4% from the measured density (root mean square) in 45 oxide glasses and dense films.", "g_per_cm3": 6.28}, "thermal_conductivity": {"method": "Calculated by the harmonic theory of Allen and Feldman, in r²SCAN+rVV10 without spin, by our plane-wave PAW DFT code. That relaxed the cell's atoms again at its volume, to 0.003 eV/Å, and found its force constants by perturbation theory, at 500 eV and Γ. They were interpolated to 4×4×4 wavevectors, with the long-ranged forces of the Born charges. A mode's diffusivity sums its couplings to the others by the heat flux, and we gave that sum's delta function a Gaussian's standard deviation of 1.3 meV, which is four spacings of the lower half of the modes. The modes have Bose–Einstein statistics, and the structure is frozen at every temperature. Anharmonicity, the long free paths of sound waves, any electrons' heat and a film's interfaces are left out.", "known_error": "It usually reads low, and it failed its check on films. For about 55 bulk oxide glasses at room temperature, it gave a median 0.8 of the measured value, and 0.65 to 1.1 for eight in ten. About a quarter of those were measured as diffusivities, which we multiplied by our own heat capacities. For 19 oxide and nitride films the median was 0.8 too, but that range was 0.5 to 1.6, and it predicted the changes between one laboratory's films no better than assuming none. In–Zn and In–Ga–Zn oxides read 0.45 to 0.75, and no oxide of Hf or Zr could be checked. Other temperatures are nearly unchecked, and the cold values can be much lower still, as Si₃N₄'s was at 100 K.", "at_300_k_w_per_m_k": 0.674, "along_x_y_and_z_at_300_k_w_per_m_k": [0.625, 0.732, 0.666], "by_temperature_w_per_m_k": {"100 K": 0.334, "150 K": 0.456, "200 K": 0.549, "250 K": 0.62, "300 K": 0.674, "400 K": 0.747, "500 K": 0.79, "600 K": 0.818}}, "dielectric_response": {"method": "Perturbation theory in r²SCAN+rVV10 by our DFT code, on a shifted 2×2×2 mesh, with the ions' part from the harmonic modes at Γ. One soft mode can dominate that part in a cell.", "known_error": "These weren't themselves checked against measurements. In 356 oxide cells both constants were a median 2% above those of a method in VASP, whose static constant erred by about 25% against measured oxides. That one was 1.6 to 1.8 times too high for five of nine films with much La or Zr, and only 0.4 to 0.6 of the four highest measured constants, those of Nb₂O₅, SrTa₂O₆, LaLuO₃ and a bismuth borate.", "electronic_dielectric_constant": 3.4, "static_dielectric_constant": 12.0, "mean_born_charges_e": {"Al": 2.97, "Hf": 4.79, "O": -2.13, "Si": 3.47}}, "run_times": ["r²SCAN+rVV10 relaxation, perturbation theory with a field and Allen–Feldman sums in our DFT code (103 atoms): 672 s on 16 vCPUs (AMD EPYC)."]}